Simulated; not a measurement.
{"formula": "Ca2NbVO6", "space_group": "P2_1/c", "property": "band gap and magnetic moments under pressure", "method": {"name": "r²SCAN+U (U = 1 eV on V), from cells of slightly less and more volume with the shape and atoms relaxed, at 0 K", "program": "dft", "known_error": "In our tests of r²SCAN on nine mostly stiff crystals without moments, the gap's dE/d ln V was on average 1.0 eV from the measured one and its dE/dP 7 meV per GPa, though a soft crystal's error per GPa can be many times that, and those tests say nothing of a magnet's slopes."}, "notes": ["The remaining notes are on the crystal's structure and ground state.", "In our tests on oxides, the gap in r²SCAN with a U missed measured ones by 0.5 eV on average, and was about as often too wide as too narrow.", "r²SCAN+U can choose the wrong magnetic order, or give one to a crystal that really has none."], "structure": {"cell": {"a": 5.44, "b": 5.563, "c": 9.417, "beta": 125.25}, "sites": [["Ca", "4e", 0.2631, 0.048, 0.751], ["Nb", "2a", 0, 0, 0], ["V", "2d", 0.5, 0, 0.5], ["O", "4e", 0.1634, 0.0255, 0.2507], ["O", "4e", 0.2477, 0.7129, 0.0479], ["O", "4e", 0.3393, 0.2073, 0.0446]], "relaxed_in": "r²SCAN+U (U = 1 eV on V)", "starting_structure": "a calculated one from the Alexandria database"}, "values": {"gap_slope_with_pressure_meV_per_GPa": -14.0, "gap_slope_with_log_volume_eV": 2.48, "least_direct_gap_slope_with_log_volume_eV": 1.72, "log_moment_slope_with_log_volume": 0.26, "hydrostatic_bulk_modulus_GPa": 177}, "ground_state": {"method": "r²SCAN+U", "program": "dft", "energy_above_hull_meV_per_atom": 0, "band_gap_eV": 1.06, "magnetic_order": "antiferromagnetic"}, "notes_on_the_results": {"notes": ["With 2% less and more volume (steps of 0.02 in ln V), and the shape and atoms relaxed, in the same magnetic order, the pressure changes by +3.70 and −3.40 GPa, which is a bulk modulus of 177 GPa. Each 1% of volume changes a by 0.36%, b by 0.32% and c by 0.35%, and the angles too.", "The r²SCAN+U gap changes by −50 meV when squeezed and by +49 meV when stretched, so dE/d ln V is 2.48 eV and dE/dP is −14.0 meV per GPa.", "The least direct gap changes by −34 meV when squeezed and by +35 meV when stretched, so its dE/d ln V is 1.72 eV and its dE/dP is −9.7 meV per GPa.", "The integral of the spin density's size, which is 0.21 μB per atom, changes by −0.52% when squeezed and by +0.52% when stretched, so d ln m/d ln V is 0.26."]}, "run_times": {"this_property": ["r²SCAN+U relaxation in a fixed cell, 11 runs (40 atoms, 96 k-points, spin-polarised): from 2.0 min (3 steps) to 3.6 min (5 steps) on 16 vCPUs (AMD EPYC), summing to 30 min.", "r²SCAN+U single point with band energies, 3 runs (40 atoms, 96 k-points, spin-polarised): from 84 s to 2.0 min (both of those: bands at 46 k-points) on 16 vCPUs (AMD EPYC), summing to 5.1 min.", "Together these used 9.5 vCPU-hours."]}}